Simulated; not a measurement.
{"formula": "Mg2Co3Ni", "space_group": "R-3m", "property": "magnetic moments under pressure", "method": {"name": "r²SCAN, from cells of slightly less and more volume with the shape and atoms relaxed, at 0 K", "program": "dft", "known_error": "In our tests of r²SCAN on three strongly magnetic metals, the net moment's fall with pressure was within 12% of the measured one in two of them, but three times too small in YFe₂, and in 29 crystals whose d ln m/d ln V was 1 or more, another meta-GGA found no magnetic order in half, and typically differed by a factor of two in the rest."}, "notes": ["The remaining notes are on the crystal's structure and ground state.", "r²SCAN puts the magnetic metals Cr, Fe and Co too low in energy beside many of their compounds, so one that has been made can seem unstable, most of all where that element is among its competing phases.", "r²SCAN can give a metal moments that are too large, or that the real one lacks, and can choose the wrong order."], "values": {"log_moment_slope_with_log_volume": 0.67, "hydrostatic_bulk_modulus_GPa": 123}, "structure": {"cell": {"a": 4.748, "c": 12.18}, "sites": [["Mg", "6c", 0, 0, 0.3741], ["Co", "9d", 0.5, 0, 0.5], ["Ni", "3a", 0, 0, 0]], "relaxed_in": "r²SCAN", "starting_structure": "a calculated one from the Alexandria database"}, "ground_state": {"method": "r²SCAN", "program": "dft", "energy_above_hull_meV_per_atom": 50, "magnetic_order": "ferromagnetic"}, "notes_on_the_results": {"notes": ["With 2% less and more volume (steps of 0.02 in ln V), and the shape and atoms relaxed, in the same magnetic order, the pressure changes by +2.57 and −2.36 GPa, which is a bulk modulus of 123 GPa. Each 1% of volume changes a by 0.32% and c by 0.35%.", "The integral of the spin density's size, which is 1.16 μB per atom, changes by −1.39% when squeezed and by +1.29% when stretched, so d ln m/d ln V is 0.67. The net moment changes by −0.067 and +0.059 μB per formula unit."]}, "run_times": {"this_property": ["r²SCAN relaxation in a fixed cell, 5 runs (6 atoms, 11×11×11 k-mesh, spin-polarised): from 10 s (3 steps) to 18 s (1 step) on 16 vCPUs, summing to 68 s."]}}